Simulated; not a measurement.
{"material": "amorphous Tm₀.₈Ta₀.₂O₁.₇ on monolayer MoS₂", "family": "amorphous insulators on monolayer channels", "design": {"channel": "MoS2", "host": "Tm", "guest": "Ta", "share": 0.2, "nitrogen": 0}, "what": "one cell of amorphous Tm₀.₈Ta₀.₂O₁.₇", "formula": "Ta7Tm29O61", "method": "Quenched from the melt with the learned potential PET-MAD, which also gave the vibrations, and relaxed with its cell in r²SCAN (our DFT code). The gap with vibrations is from one snapshot, so its difference from the gap at rest is noisy. A gap is at Γ. It passes over one filled level for every 20 anions, and up to as many empty ones that are spread over fewer than ten atoms. The optical permittivity is from r²SCAN in VASP.", "check_against_measurements": {"summary": "This method failed its check, against 20 barriers for holes by photoemission on MoS₂ and WS₂ of one or more layers. A change of insulator was 1.31 eV off (root mean square), where 0.5 was allowed and predicting no change gives 1.28. The values were 1.0 eV off, and the worst, one each of TiO₂ and ZnO, 2.5 eV. Three changes of channel on silica were 0.95 eV off, against 0.57. Six conduction edges by internal photoemission were from 0.4 eV too low to 1.4 eV too high. These figures are from before hydrogen was tethered to the anions in the melt. The channel's gap, which the barrier for electrons subtracts, is unchecked, as are the density, the permittivity and the bonds.", "properties": {}}, "known_limit": "Where our DFT code holds a lanthanide's 4f shell in the core, it uses pslibrary's PAW files with an added f projector. That projector was set by agreement with VASP, so a repeat in VASP isn't wholly independent.", "caveats": ["The learned potential treated Tm as Lu. DFT has Tm with its 4f shell in the core, so the edges leave out any 4f levels.", "By our own rule, a cell is partly crystallised if its cations' strongest Bragg peak is over half a perfect crystal's. Glassy ones have 0.15 to 0.4 of it, and some lie between.", "The hybrid's gaps of these glasses can miss those of real films by about 2 eV either way. Silica's is 9.9 eV against a measured 8.9 (Afanas'ev and Stesmans, 2000)."], "quench_ps": 13.8, "partly_crystallised": false, "density_g_cm3": 9.386, "optical_permittivity_zz": 4.074, "gap_ev": {"r2scan": 4.244, "hse06": 5.316, "dielectric_dependent_pbe0": 6.037, "dielectric_dependent_pbe0_with_vibrations": 5.569}, "cations": {"Ta": {"anions_around": 6.0, "median_bond_angstrom": 1.975}, "Tm": {"anions_around": 7.069, "median_bond_angstrom": 2.273}}, "largest_force_left_ev_angstrom": 0.026, "structure_from_learned_potential": {"lattice_angstrom": [[10.799, 0.0, 0.0], [0.0, 10.799, 0.0], [0.0, 0.0, 10.799]], "sites_fractional": [["O", 0.7574, 0.1152, 0.3687], ["Tm", 0.1728, 0.9768, 0.9275], ["O", 0.1445, 0.3374, 0.0514], ["O", 0.9296, 0.0242, 0.537], ["Tm", 0.1407, 0.095, 0.5772], ["O", 0.7391, 0.2717, 0.5691], ["O", 0.8634, 0.7477, 0.0834], ["Tm", 0.2022, 0.5118, 0.1698], ["O", 0.9922, 0.2408, 0.6106], ["O", 0.463, 0.1898, 0.5241], ["O", 0.5278, 0.0327, 0.3049], ["O", 0.8276, 0.6751, 0.8545], ["O", 0.7015, 0.8461, 0.3585], ["O", 0.9366, 0.9865, 0.968], ["Ta", 0.0899, 0.6687, 0.4075], ["Tm", 0.4457, 0.079, 0.0914], ["O", 0.0502, 0.7833, 0.5384], ["O", 0.1068, 0.8014, 0.0323], ["Tm", 0.204, 0.8276, 0.671], ["Tm", 0.7717, 0.2683, 0.2286], ["O", 0.6727, 0.1263, 0.1237], ["O", 0.625, 0.6452, 0.0592], ["Tm", 0.5614, 0.4588, 0.1202], ["Tm", 0.6581, 0.4482, 0.4568], ["Tm", 0.4615, 0.9177, 0.7796], ["O", 0.2371, 0.2683, 0.5265], ["O", 0.3892, 0.8517, 0.1189], ["O", 0.22, 0.5635, 0.9514], ["O", 0.3678, 0.5178, 0.6742], ["O", 0.6494, 0.882, 0.1081], ["O", 0.5711, 0.9669, 0.6149], ["O", 0.5774, 0.6054, 0.5587], ["Tm", 0.5345, 0.7379, 0.2237], ["Ta", 0.9528, 0.3708, 0.0239], ["O", 0.4408, 0.2839, 0.1125], ["Tm", 0.2428, 0.8913, 0.2569], ["Tm", 0.0841, 0.3784, 0.4537], ["O", 0.2964, 0.8357, 0.8606], ["O", 0.5266, 0.332, 0.7156], ["Tm", 0.3231, 0.3242, 0.949], ["Tm", 0.3819, 0.6756, 0.975], ["O", 0.8021, 0.8148, 0.6079], ["O", 0.0372, 0.804, 0.2825], ["O", 0.4732, 0.4806, 0.9325], ["O", 0.8307, 0.2866, 0.9217], ["Tm", 0.8845, 0.9527, 0.7281], ["Tm", 0.4097, 0.9887, 0.4892], ["O", 0.892, 0.6569, 0.4232], ["O", 0.4589, 0.7987, 0.3958], ["O", 0.7339, 0.9092, 0.8672], ["Tm", 0.8685, 0.3461, 0.7303], ["Tm", 0.8946, 0.6381, 0.6477], ["Tm", 0.1386, 0.1952, 0.2039], ["O", 0.4367, 0.4254, 0.4647], ["O", 0.8592, 0.3565, 0.3881], ["Tm", 0.8943, 0.8657, 0.4235], ["O", 0.2416, 0.6879, 0.3171], ["Ta", 0.7104, 0.7585, 0.9523], ["Tm", 0.4127, 0.2667, 0.3273], ["O", 0.2634, 0.3238, 0.7586], ["Tm", 0.5608, 0.5333, 0.755], ["O", 0.551, 0.084, 0.8725], ["Tm", 0.6082, 0.1547, 0.6726], ["Ta", 0.6839, 0.99, 0.2481], ["O", 0.0007, 0.4723, 0.6181], ["Tm", 0.1626, 0.5042, 0.7375], ["Ta", 0.8756, 0.1913, 0.4821], ["O", 0.8715, 0.9693, 0.2369], ["Ta", 0.9734, 0.896, 0.1125], ["Tm", 0.6169, 0.7931, 0.5333], ["Tm", 0.8508, 0.5899, 0.2318], ["O", 0.7927, 0.1221, 0.7459], ["O", 0.7912, 0.4304, 0.1152], ["O", 0.1169, 0.0036, 0.1407], ["O", 0.5994, 0.34, 0.2947], ["Tm", 0.0196, 0.6518, 0.9417], ["O", 0.0349, 0.1896, 0.3824], ["O", 0.9482, 0.2334, 0.1351], ["Tm", 0.3834, 0.6267, 0.4933], ["O", 0.0828, 0.9771, 0.7446], ["O", 0.3926, 0.7843, 0.6223], ["O", 0.2951, 0.1209, 0.9716], ["O", 0.404, 0.5808, 0.1612], ["Ta", 0.3781, 0.3377, 0.616], ["O", 0.6583, 0.5805, 0.2968], ["O", 0.2174, 0.9554, 0.4512], ["O", 0.0008, 0.5308, 0.0961], ["O", 0.1888, 0.5715, 0.5231], ["O", 0.7508, 0.4983, 0.6859], ["O", 0.3152, 0.0181, 0.6703], ["O", 0.5557, 0.7334, 0.8474], ["Tm", 0.743, 0.0982, 0.9379], ["O", 0.2322, 0.357, 0.2899], ["O", 0.3129, 0.0989, 0.2517], ["O", 0.0756, 0.685, 0.7555], ["O", 0.048, 0.5231, 0.315], ["O", 1.0, 0.446, 0.8634]]}, "structure_after_r2scan": {"lattice_angstrom": [[10.652, -0.056, -0.151], [-0.056, 10.987, 0.201], [-0.151, 0.201, 10.802]], "sites_fractional": [["O", 0.7645, 0.1086, 0.3678], ["Tm", 0.2003, 0.9621, 0.9397], ["O", 0.1345, 0.3356, 0.0527], ["O", 0.936, 0.0202, 0.5469], ["Tm", 0.1453, 0.0958, 0.5877], ["O", 0.7442, 0.2735, 0.564], ["O", 0.8584, 0.7429, 0.0877], ["Tm", 0.1979, 0.514, 0.1701], ["O", 0.9983, 0.2389, 0.6134], ["O", 0.4621, 0.1959, 0.5229], ["O", 0.5353, 0.0254, 0.3065], ["O", 0.838, 0.6981, 0.8506], ["O", 0.7029, 0.8425, 0.3542], ["O", 0.9126, 0.9718, 0.9668], ["Ta", 0.086, 0.6625, 0.4085], ["Tm", 0.4401, 0.0866, 0.116], ["O", 0.0547, 0.7729, 0.5377], ["O", 0.1056, 0.7992, 0.0315], ["Tm", 0.2113, 0.8309, 0.6687], ["Tm", 0.7646, 0.2688, 0.2317], ["O", 0.6655, 0.1292, 0.1227], ["O", 0.6092, 0.6581, 0.0528], ["Tm", 0.5605, 0.466, 0.1275], ["Tm", 0.6578, 0.4529, 0.4584], ["Tm", 0.4818, 0.915, 0.7775], ["O", 0.2392, 0.27, 0.5265], ["O", 0.3791, 0.8852, 0.1247], ["O", 0.2226, 0.5514, 0.9483], ["O", 0.3714, 0.5167, 0.6748], ["O", 0.6519, 0.8869, 0.1021], ["O", 0.575, 0.9716, 0.6054], ["O", 0.5811, 0.6089, 0.5533], ["Tm", 0.5289, 0.7488, 0.2185], ["Ta", 0.946, 0.3715, 0.0226], ["O", 0.4301, 0.2962, 0.1252], ["Tm", 0.2422, 0.8873, 0.2703], ["Tm", 0.0786, 0.3766, 0.4506], ["O", 0.3153, 0.8281, 0.861], ["O", 0.5364, 0.3346, 0.7085], ["Tm", 0.3159, 0.3272, 0.9556], ["Tm", 0.3927, 0.6567, 0.9589], ["O", 0.8053, 0.8142, 0.6045], ["O", 0.0375, 0.8013, 0.2823], ["O", 0.4773, 0.4761, 0.9319], ["O", 0.8258, 0.2845, 0.9195], ["Tm", 0.8838, 0.9464, 0.737], ["Tm", 0.409, 0.0014, 0.4818], ["O", 0.8902, 0.6548, 0.4234], ["O", 0.4495, 0.8042, 0.3876], ["O", 0.7021, 0.9099, 0.8547], ["Tm", 0.8713, 0.3418, 0.727], ["Tm", 0.8964, 0.6382, 0.6464], ["Tm", 0.1308, 0.1903, 0.2064], ["O", 0.4359, 0.4332, 0.4651], ["O", 0.8667, 0.3495, 0.3855], ["Tm", 0.9013, 0.8675, 0.4271], ["O", 0.2407, 0.6851, 0.3202], ["Ta", 0.712, 0.7638, 0.951], ["Tm", 0.4034, 0.2807, 0.3358], ["O", 0.2666, 0.3237, 0.7595], ["Tm", 0.569, 0.531, 0.7521], ["O", 0.552, 0.0932, 0.854], ["Tm", 0.6101, 0.1567, 0.6668], ["Ta", 0.6907, 0.9885, 0.245], ["O", 0.9971, 0.4701, 0.6151], ["Tm", 0.1628, 0.5014, 0.7325], ["Ta", 0.8794, 0.1849, 0.4865], ["O", 0.8774, 0.9686, 0.2347], ["Ta", 0.9729, 0.8902, 0.1124], ["Tm", 0.6139, 0.7977, 0.5305], ["Tm", 0.8499, 0.5878, 0.2299], ["O", 0.7998, 0.1187, 0.7461], ["O", 0.7815, 0.4312, 0.1117], ["O", 0.1171, 0.9999, 0.1391], ["O", 0.5973, 0.3447, 0.3011], ["Tm", 0.0262, 0.6502, 0.9362], ["O", 0.0363, 0.1839, 0.3878], ["O", 0.939, 0.2345, 0.1386], ["Tm", 0.3815, 0.6298, 0.4921], ["O", 0.0896, 0.9679, 0.7588], ["O", 0.3982, 0.7827, 0.6195], ["O", 0.2925, 0.1284, 0.9854], ["O", 0.3981, 0.59, 0.1547], ["Ta", 0.3795, 0.3423, 0.6188], ["O", 0.6538, 0.5812, 0.2892], ["O", 0.2115, 0.9522, 0.4634], ["O", 0.9962, 0.5298, 0.0913], ["O", 0.1886, 0.559, 0.5199], ["O", 0.7552, 0.4971, 0.6872], ["O", 0.3234, 0.0157, 0.6714], ["O", 0.5655, 0.7197, 0.8326], ["Tm", 0.737, 0.0962, 0.9366], ["O", 0.2197, 0.3584, 0.289], ["O", 0.3128, 0.103, 0.2768], ["O", 0.0841, 0.6784, 0.7513], ["O", 0.0417, 0.5253, 0.3114], ["O", 0.9959, 0.4476, 0.8616]]}, "run_times": ["r²SCAN and HSE06 on the channel in our DFT code, 2 runs (3 to 12 atoms): 8 to 30 s each on 16 vCPUs (AMD EPYC, Intel Xeon).", "melt, quench and vibrations of the glass with PET-MAD, 6 runs (97 atoms): 732 to 1,465 s each on 4 vCPUs (AMD EPYC, Intel Xeon).", "r²SCAN relaxation of the glass in our DFT code, 6 runs (97 atoms): 130 to 481 s each on 16 vCPUs (AMD EPYC, Intel Xeon).", "levels of the glass in our DFT code, once with HSE06 and twice with dielectric-dependent PBE0, 6 runs (97 atoms): 181 to 296 s each on 16 vCPUs (AMD EPYC).", "melt and quench of the film with PET-MAD, 16 runs (120 atoms): 711 to 1,988 s each on 4 vCPUs (AMD EPYC, Intel Xeon).", "relaxation of the sheet on the film with PET-MAD and D3, 16 runs (156 atoms): 234 to 1,237 s each on 4 vCPUs (AMD EPYC, Intel Xeon).", "r²SCAN+rVV10 relaxation of the stack in our DFT code, 16 runs (156 atoms): 74 to 177 s each on 16 vCPUs (AMD EPYC, Intel Xeon)."]}